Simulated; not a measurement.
{"material": "amorphous SiO₂/largely crystalline HfO₂ with an oxide layer of 75% Gd and 25% Ge", "family": "dipole layers between amorphous silica and largely crystalline hafnia", "design": {"dopant": "Ge", "codopant": "Gd", "share": 75}, "added_cations_1e14_per_cm2": {"Gd": 5.44, "Ge": 1.81}, "method": "Learned potentials made this structure. NEP89 quenched the two films, and PET-MAD relaxed them, and then, with every mass set to 25 u, melted the middle of the stack at 5000 K, held it at 3200 K for 4.5 ps, cooled it to 1400 K in 9 ps and then to 100 K, and relaxed it. r²SCAN in VASP at 420 eV (PAW, Γ point, dipole correction) then relaxed it for up to 12 steps, towards 0.12 eV/Å. Atoms tagged 0 stayed where the potentials put them, and those tagged 2 moved as one body. A threshold shift is the vacuum step of a blank, which is the same stack with a layer of HfO₂, less this stack's. The learned potential is poor for open 4f shells, so it melted Y in place of Gd, and only the DFT relaxation tells the two apart. There Gd is trivalent, with its 4f electrons held in the core, so their levels are left out of the gap. Our DFT code has no PAW file of Eu, Gd or Yb with 4f in the core, so VASP calculated these cells. The undoped ones are our DFT code's.", "check_against_measurements": "This method missed its check: for six elements, differences between mean shifts were 0.32 V off, where 0.25 was allowed and predicting no change gives 0.44. That supports a large change's direction, and not its size. The other quantities are unchecked. Measured with Gd alone, in other stacks: about −0.35 V from a cap of unknown dose, though +0.11 V without the gate's silicon overlayer (Caraveo-Frescas et al., Applied Physics Letters, 2012). No measured shift was compared for Ge.", "limits": "There is no silicon channel, gate metal or fixed charge, and the layer was put at the interface by hand. The potentials have no explicit long-range electrostatics. PET-MAD's energies favour large dipoles more than r²SCAN's do, so it probably exaggerates differences between layers. The slab's free faces can set its gap. The melt's height is fixed by an assumed volume for each oxide, which the added thickness mostly repeats.", "note": "This is one small glass. Its step scatters from glass to glass by 0.6 to 1.2 V, depending on the layer, so only the mean of many is a prediction. A state's shares are of its weight inside VASP's PAW spheres, and another division would give other shares.", "zero_of_the_shifts": "The blank only adds HfO₂ to HfO₂, which should shift nothing, yet its vacuum step lies 0.26 ± 0.05 V from that of the stack with no layer, for an unknown cause. So the zero of these shifts is unsure by about that much, and those from the blank were mostly more negative than the measured ones.", "threshold_shift_of_all_cells_V": {"mean": -0.382, "standard_error": 0.074, "cells": 127, "mean_from_the_stack_with_no_layer": -0.122}, "r2SCAN": {"vacuum_step_hafnia_less_silica_eV": -0.459, "slab_gap_eV": 4.208, "highest_filled_state_shares": {"O": 0.94, "Si": 0.0, "Hf": 0.05, "Ge": 0.0, "Gd": 0.01}, "lowest_empty_state_shares": {"O": 0.42, "Si": 0.14, "Hf": 0.13, "Ge": 0.09, "Gd": 0.23}, "threshold_shift_V": -0.929, "largest_force_left_eV_per_angstrom": 0.29, "dopants": {"Gd": {"effective_coordination_number": 5.58, "oxygen_bond_angstrom": 2.301, "share_of_its_oxygens_on_Si": 0.36, "share_of_its_oxygens_on_Hf": 0.61}, "Ge": {"effective_coordination_number": 4.36, "oxygen_bond_angstrom": 1.795, "share_of_its_oxygens_on_Si": 0.38, "share_of_its_oxygens_on_Hf": 0.38}}, "Si_O_Si_bridges": 41, "oxygens_on_one_Si": 13, "O_O_bonds": 0}, "structure_from_the_learned_potentials": {"cell_angstrom": [10.5, 10.5, 29.0], "elements": "O O O Si O O Si Si O O O O O O Si O O Si Si O O O Si O O Si Si Si Si O O O Si Si O O O O O O O O O Si O Si O O O O O O Si Si Si O Si O Si O Si O O Si O Si Si O O O O O O O Hf O O O Hf O O O Hf O O O O Hf Hf Hf O Hf Hf Hf O Hf Hf O Hf O Hf Hf O O O Hf Hf O O O O O Hf O O O Hf O O O Hf Hf O Hf O Hf Hf O O O O O O O O O Hf O O O O O O O Ge Gd O O O Gd O Gd O Gd O O Gd O Gd O O O O Ge O", "tags": "001010111011001110000110000011110101011110001100110011000111111100001100212122211211121222112121112111212212211112122212222121111112221122221212111111111111111111111", "positions_angstrom": [[1.993, 1.491, 8.765], [4.124, 2.274, 7.368], [4.856, 10.328, 13.224], [9.264, 4.665, 5.844], [8.641, 9.037, 10.089], [5.684, 2.677, 5.337], [5.363, 9.349, 9.084], [3.383, 3.932, 12.343], [8.245, 1.132, 10.005], [8.797, 4.752, 7.399], [9.304, 1.989, 15.566], [0.871, 5.679, 9.54], [2.145, 7.383, 7.829], [10.11, 0.345, 8.521], [5.297, 3.606, 10.074], [6.877, 1.382, 19.825], [3.767, 3.475, 9.506], [0.971, 0.713, 7.758], [4.201, 2.12, 5.763], [4.209, 0.537, 5.401], [8.827, 8.846, 5.854], [2.828, 2.395, 12.154], [8.719, 10.323, 9.165], [0.707, 1.694, 6.475], [6.186, 9.282, 5.833], [2.077, 8.446, 6.596], [9.853, 7.606, 6.164], [4.667, 9.713, 6.221], [1.334, 1.853, 11.712], [5.667, 8.098, 12.08], [7.505, 5.466, 11.688], [6.366, 4.344, 9.057], [0.854, 7.152, 8.793], [8.594, 4.346, 11.298], [7.365, 2.613, 7.468], [5.986, 2.213, 10.514], [4.688, 10.034, 7.81], [1.33, 0.309, 11.176], [0.703, 8.695, 12.688], [1.045, 8.292, 10.022], [1.744, 1.447, 15.355], [10.065, 7.369, 7.79], [2.804, 2.816, 5.19], [7.881, 3.848, 8.385], [5.047, 10.076, 10.452], [7.356, 1.673, 11.224], [1.689, 9.894, 7.2], [1.978, 3.761, 7.467], [0.887, 3.031, 10.622], [4.861, 4.26, 11.55], [3.549, 8.567, 5.92], [7.71, 10.076, 7.857], [6.244, 0.647, 13.685], [0.914, 4.672, 10.849], [2.926, 2.761, 8.336], [8.186, 3.61, 5.171], [1.425, 3.113, 6.081], [6.05, 7.962, 9.123], [8.549, 3.292, 16.285], [7.155, 0.504, 12.296], [4.656, 9.327, 11.946], [7.678, 2.764, 17.575], [8.013, 2.982, 12.022], [1.507, 9.156, 11.389], [9.304, 6.249, 5.427], [7.235, 2.443, 5.846], [7.643, 9.903, 6.246], [7.726, 0.898, 5.555], [8.754, 3.87, 9.734], [2.25, 4.95, 11.74], [0.268, 4.088, 5.511], [0.856, 7.983, 5.612], [8.288, 4.853, 23.776], [9.458, 8.387, 20.126], [1.744, 3.101, 23.4], [9.654, 4.324, 16.89], [8.286, 1.354, 23.772], [0.272, 10.102, 22.015], [9.659, 8.351, 22.302], [3.731, 1.37, 19.986], [9.737, 6.592, 18.235], [0.27, 3.103, 22.013], [8.2, 6.482, 19.613], [1.807, 3.16, 18.028], [4.475, 8.271, 16.122], [2.995, 10.108, 21.817], [4.176, 8.347, 20.27], [1.745, 10.102, 23.403], [1.745, 6.6, 23.396], [6.995, 6.601, 23.404], [1.737, 5.028, 19.732], [0.799, 4.984, 17.902], [4.411, 8.353, 22.299], [3.057, 9.916, 19.637], [3.039, 8.354, 23.769], [8.104, 10.159, 19.646], [8.182, 2.992, 19.733], [4.234, 4.96, 20.112], [6.991, 3.101, 23.401], [7.017, 8.305, 19.466], [0.265, 8.524, 18.422], [5.438, 5.102, 18.308], [0.596, 1.352, 23.829], [6.991, 6.359, 17.786], [3.039, 4.851, 23.767], [9.658, 1.352, 22.301], [8.5, 9.872, 16.221], [5.848, 8.355, 23.829], [5.521, 3.1, 22.011], [1.822, 9.906, 17.988], [9.399, 1.395, 20.186], [10.105, 10.14, 14.687], [3.202, 6.706, 16.342], [2.997, 6.603, 21.813], [10.077, 8.374, 16.383], [5.523, 6.603, 22.014], [4.406, 1.351, 22.301], [0.598, 4.854, 23.826], [4.594, 5.163, 16.307], [8.246, 10.102, 21.818], [6.994, 10.102, 23.401], [9.657, 4.852, 22.302], [8.289, 8.352, 23.774], [3.005, 3.304, 19.63], [0.598, 8.349, 23.827], [2.876, 6.768, 19.766], [5.96, 8.363, 17.635], [7.023, 10.21, 17.7], [1.993, 8.156, 15.157], [9.446, 10.082, 18.111], [4.489, 9.869, 18.184], [8.245, 6.602, 21.818], [0.273, 6.601, 22.007], [5.846, 4.852, 23.826], [7.714, 4.278, 15.265], [1.643, 8.374, 19.997], [4.41, 4.851, 22.297], [5.845, 1.351, 23.827], [2.992, 3.097, 21.814], [3.037, 1.353, 23.777], [6.92, 4.7, 19.663], [8.243, 3.105, 21.817], [4.294, 1.388, 16.251], [5.525, 10.103, 22.008], [0.191, 1.322, 14.624], [3.105, 10.109, 16.172], [3.852, 4.194, 13.853], [10.047, 4.929, 11.7], [4.484, 3.306, 18.193], [8.749, 6.476, 16.107], [1.811, 6.929, 17.89], [7.324, 7.571, 10.937], [1.844, 5.1, 16.178], [3.193, 3.243, 16.026], [9.399, 4.728, 20.125], [5.894, 2.208, 13.827], [6.176, 4.196, 13.643], [3.11, 8.932, 11.668], [5.544, 1.334, 18.032], [4.335, 6.815, 18.244], [9.658, 7.102, 14.23], [7.102, 0.098, 14.905], [7.409, 8.226, 16.162], [0.349, 8.351, 14.462], [0.292, 1.949, 12.977]]}, "structure_after_r2SCAN": {"cell_angstrom": [10.5, 10.5, 29.0], "elements": "O O O Si O O Si Si O O O O O O Si O O Si Si O O O Si O O Si Si Si Si O O O Si Si O O O O O O O O O Si O Si O O O O O O Si Si Si O Si O Si O Si O O Si O Si Si O O O O O O O Hf O O O Hf O O O Hf O O O O Hf Hf Hf O Hf Hf Hf O Hf Hf O Hf O Hf Hf O O O Hf Hf O O O O O Hf O O O Hf O O O Hf Hf O Hf O Hf Hf O O O O O O O O O Hf O O O O O O O Ge Gd O O O Gd O Gd O Gd O O Gd O Gd O O O O Ge O", "tags": "001010111011001110000110000011110101011110001100110011000111111100001100212122211211121222112121112111212212211112122212222121111112221122221212111111111111111111111", "positions_angstrom": [[1.993, 1.491, 8.765], [4.124, 2.274, 7.368], [4.579, 10.452, 13.191], [9.264, 4.665, 5.844], [8.774, 9.041, 10.115], [5.684, 2.677, 5.337], [5.327, 9.371, 9.144], [3.23, 3.994, 12.056], [8.149, 1.08, 9.996], [8.797, 4.752, 7.399], [9.146, 2.025, 15.103], [0.68, 5.681, 9.432], [2.145, 7.383, 7.829], [10.11, 0.345, 8.521], [5.287, 3.716, 9.991], [6.814, 1.39, 19.263], [3.755, 3.54, 9.45], [0.971, 0.713, 7.758], [4.201, 2.12, 5.763], [4.209, 0.537, 5.401], [8.827, 8.846, 5.854], [2.744, 2.44, 11.866], [8.715, 10.304, 9.161], [0.707, 1.694, 6.475], [6.186, 9.282, 5.833], [2.077, 8.446, 6.596], [9.853, 7.606, 6.164], [4.667, 9.713, 6.221], [1.274, 1.868, 11.403], [5.647, 8.239, 12.181], [7.415, 5.484, 11.71], [6.355, 4.411, 8.963], [0.854, 7.152, 8.793], [8.489, 4.344, 11.33], [7.365, 2.613, 7.468], [5.948, 2.316, 10.431], [4.688, 10.034, 7.81], [1.39, 0.308, 10.977], [0.48, 8.792, 12.382], [1.098, 8.299, 9.927], [1.556, 1.343, 14.871], [10.065, 7.369, 7.79], [2.804, 2.816, 5.19], [7.881, 3.848, 8.385], [4.805, 10.128, 10.448], [7.266, 1.711, 11.177], [1.689, 9.894, 7.2], [1.978, 3.761, 7.467], [0.788, 3.053, 10.348], [4.757, 4.395, 11.428], [3.549, 8.567, 5.92], [7.71, 10.076, 7.857], [5.911, 0.902, 13.582], [0.749, 4.659, 10.688], [2.926, 2.761, 8.336], [8.186, 3.61, 5.171], [1.425, 3.113, 6.081], [6.19, 8.109, 9.346], [8.415, 3.311, 15.808], [6.871, 0.582, 12.247], [4.548, 9.371, 11.946], [7.462, 2.78, 17.03], [8.001, 2.935, 11.986], [1.498, 9.185, 11.241], [9.304, 6.249, 5.427], [7.235, 2.443, 5.846], [7.643, 9.903, 6.246], [7.726, 0.898, 5.555], [8.692, 3.879, 9.756], [2.13, 5.008, 11.446], [0.268, 4.088, 5.511], [0.856, 7.983, 5.612], [8.218, 4.856, 23.144], [9.382, 8.422, 19.53], [1.674, 3.103, 22.768], [9.518, 4.294, 16.467], [8.216, 1.357, 23.14], [0.203, 10.104, 21.383], [9.589, 8.353, 21.669], [3.665, 1.36, 19.35], [9.598, 6.623, 17.671], [0.201, 3.105, 21.381], [8.065, 6.471, 19.032], [1.581, 3.122, 17.575], [4.338, 8.155, 15.537], [2.926, 10.111, 21.185], [4.096, 8.347, 19.623], [1.675, 10.104, 22.77], [1.675, 6.603, 22.764], [6.926, 6.604, 22.772], [1.682, 5.046, 19.205], [0.618, 4.989, 17.489], [4.341, 8.356, 21.667], [2.955, 9.916, 19.02], [2.969, 8.356, 23.136], [8.026, 10.15, 19.075], [8.103, 2.969, 19.138], [4.167, 4.933, 19.504], [6.922, 3.103, 22.769], [6.922, 8.222, 18.914], [0.187, 8.517, 17.866], [5.34, 5.046, 17.714], [0.526, 1.355, 23.196], [6.853, 6.348, 17.194], [2.969, 4.853, 23.135], [9.589, 1.354, 21.669], [8.286, 9.898, 15.746], [5.778, 8.358, 23.197], [5.451, 3.103, 21.379], [1.7, 9.887, 17.399], [9.333, 1.391, 19.553], [9.793, 10.177, 14.227], [3.018, 6.632, 15.747], [2.928, 6.606, 21.181], [9.931, 8.309, 15.8], [5.454, 6.606, 21.382], [4.336, 1.353, 21.669], [0.528, 4.857, 23.194], [4.642, 5.16, 15.653], [8.177, 10.104, 21.186], [6.924, 10.104, 22.769], [9.587, 4.854, 21.669], [8.219, 8.354, 23.142], [2.892, 3.292, 19.05], [0.528, 8.351, 23.195], [2.794, 6.776, 19.162], [5.79, 8.312, 17.111], [6.894, 10.121, 17.291], [1.759, 7.951, 14.627], [9.34, 10.059, 17.508], [4.353, 9.819, 17.544], [8.176, 6.604, 21.186], [0.203, 6.604, 21.375], [5.777, 4.854, 23.194], [7.647, 4.349, 14.813], [1.556, 8.382, 19.422], [4.34, 4.854, 21.665], [5.775, 1.354, 23.195], [2.922, 3.1, 21.182], [2.968, 1.356, 23.144], [6.846, 4.696, 19.06], [8.173, 3.108, 21.185], [4.132, 1.311, 15.67], [5.455, 10.105, 21.376], [-0.018, 1.304, 14.183], [3.001, 10.008, 15.529], [3.452, 4.308, 13.597], [9.98, 4.888, 11.682], [4.285, 3.317, 17.539], [8.526, 6.45, 15.582], [1.674, 6.945, 17.347], [7.614, 7.769, 11.432], [1.699, 5.05, 15.772], [2.918, 3.112, 15.527], [9.362, 4.71, 19.477], [5.584, 2.462, 13.598], [5.76, 4.546, 13.627], [3.021, 8.858, 11.735], [5.445, 1.321, 17.418], [4.204, 6.72, 17.627], [9.099, 7.386, 13.544], [6.784, 0.414, 14.832], [7.206, 8.266, 15.606], [0.058, 8.343, 14.045], [0.146, 1.968, 12.577]]}, "run_times": ["melt and quench of 2 cells with the learned potential PET-MAD, 64 runs (165 atoms): 3,140 to 6,475 s each on 4 vCPUs (AMD EPYC, Intel Xeon).", "r²SCAN relaxation in VASP, 128 runs (165 atoms): 1,196 to 7,557 s each on 16 vCPUs (AMD EPYC, Intel Xeon).", "HSE06 single point in VASP, 4 runs (165 atoms): 1,632 to 2,377 s each on 16 vCPUs (AMD EPYC)."]}